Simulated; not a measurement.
{"formula": "Ba(NH2)2", "space_group": "I4_1/amd", "property": "effective masses", "method": {"name": "r²SCAN without spin–orbit coupling or phonons, as the bare bands' conductivity masses, averaged over each edge's carriers at 300 K", "program": "The DFT code and BoltzTraP2 26.3.1", "known_error": "In our tests against HSE06 with spin–orbit coupling, r²SCAN's mean masses were 8% off for the electrons of 12 semiconductors and 13% off for the holes of nine, which were mostly too light."}, "notes": ["A carrier's mass is the harmonic mean over directions.", "The distance to the next band is the least at one k-point, among the states within 0.1 eV of the edge.", "Coordinates of k are in the reciprocal axes of the conventional cell.", "The remaining notes are on the crystal's structure and ground state.", "The gap in r²SCAN is typically 20 to 30% too narrow, by our tests."], "caution": "The crystal's structure or ground state is in some doubt; see the notes after the results.", "values": {"electron_mass_mₑ": 0.5, "electron_masses_by_direction_mₑ": {"in the ab plane": 0.51, "along c": 0.47}, "electron_density_of_states_mass_mₑ": 0.49, "effective_density_of_conduction_states_at_300_K_per_cm3": 8.7e+18, "conduction_bottom_at": "Γ", "distance_to_the_next_conduction_band_eV": 1.76, "hole_mass_mₑ": 1.2, "hole_masses_by_direction_mₑ": {"in the ab plane": 0.78, "along c": 20}, "hole_density_of_states_mass_mₑ": 8.0, "effective_density_of_valence_states_at_300_K_per_cm3": 5.7e+20, "valence_top_at": "zone-boundary point k = (0, 0, 1)", "distance_to_the_next_valence_band_eV": 0.0}, "structure": {"origin_choice": 2, "cell": {"a": 5.842, "c": 11.877}, "sites": [["Ba", "4a", 0, 0.75, 0.125], ["N", "8e", 0, 0.25, 0.1098], ["H", "16h", 0, 0.1126, 0.5866]], "relaxed_in": "r²SCAN", "starting_structure": "a calculated one, made by putting other elements into a structure from the Materials Project or the Crystallography Open Database and relaxing it with the learned potential PET-OMat"}, "ground_state": {"method": "r²SCAN", "program": "dft", "energy_above_hull_meV_per_atom": 16, "magnetic_order": "none"}, "notes_on_the_results": {"notes": ["Two bands meet at the valence top, to within 5 meV.", "The remaining notes are on the crystal's structure and ground state.", "The crystal lies 16 meV per atom above another structure of this formula, one from our own calculations in space group P-1."]}, "run_times": {"this_property": ["r²SCAN single point with band energies, 2 runs (14 atoms, 75 k-points): 5 s (bands at 30 k-points) and 5 s (bands at 1 k-point) on 4 vCPUs (AMD EPYC).", "r²SCAN single point with band energies, 5 runs (14 atoms, 75 k-points): from 6 s (bands at 259 k-points) to 14 s (bands at 320 k-points) on 16 vCPUs, summing to 49 s.", "BoltzTraP2, band interpolation and Boltzmann transport (14 atoms, 5 bands, 664 irreducible k-points): 17 s on 4 vCPUs (Intel Xeon).", "Together these used 15 vCPU-minutes."]}}